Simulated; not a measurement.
{"formula": "Y7SbAs5", "space_group": "Cmcm", "property": "Mössbauer parameters", "of": {"nucleus": "121Sb"}, "method": {"name": "r²SCAN+rVV10", "program": "dft", "known_error": "In our tests its isomer shifts missed 16 measured ones by 0.5 mm/s on average, and its quadrupole couplings missed 83 measured ones of various elements, three of them Sb's, by 10% in the median."}, "notes": ["The parameters are for atoms at rest. Velocities are for the γ ray of 37.13 keV. The coupling is eQVzz, for the ground level's tabulated quadrupole moment Q of −543 mb (Stone, IAEA, INDC(NDS)-0833, 2021).", "The isomer shift is against InSb, from the density at the nucleus by a straight line that is fitted to the measured shifts of 16 sites. In our tests that line put InSb itself at +0.47 mm/s, and not at zero. How well it ranks similar crystals hasn't been tested.", "Spin–orbit coupling is left out, which can move the gradients at and beside Sb. In our tests it moved some heavy elements' by next to nothing, and Bi's in Bi₂Se₃ by over half.", "Where the asymmetry is near 1, the signs and Vzz's axis say little."], "structure": {"cell": {"a": 4.127, "b": 13.472, "c": 24.233}, "sites": [["Y", "4c", 0, 0.4701, 0.25], ["Y", "8f", 0, 0.0902, 0.6054], ["Y", "8f", 0, 0.176, 0.1754], ["Y", "8f", 0, 0.3634, 0.5349], ["Sb", "4c", 0, 0.7998, 0.25], ["As", "4a", 0, 0, 0], ["As", "8f", 0, 0.2724, 0.0735], ["As", "8f", 0, 0.4563, 0.6424]], "relaxed_in": "r²SCAN+rVV10", "starting_structure": "a calculated one from the Alexandria database"}, "values": {"sites": {"Sb": {"isomer_shift_mm_per_s": 1.5, "quadrupole_coupling_mm_per_s": 4.51, "Vzz_1e21_V_per_m2": -10.3, "asymmetry": 0.96, "Vzz_axis": "along a"}}}, "ground_state": {"method": "r²SCAN+rVV10", "program": "dft", "energy_above_hull_meV_per_atom": 7, "magnetic_order": "none"}, "notes_on_the_results": {"notes": ["By Löwdin's projections, Sb's valence shell holds 1.55 s and 4.03 p electrons, of which the p orbital along the axis of Vzz holds 1.37 electrons, and the two across it 1.33 each on average. These counts move charge from anions to cations, so they compare only between sites with like neighbours, and to about 0.03 electron. In our tests an imbalance of under 0.2 electron followed the gradient poorly. In a few test crystals an s electron was worth about −19 mm/s of shift, and a p electron +1."]}, "run_times": {"this_property": ["r²SCAN+rVV10 single point with electric field gradients, 2 runs (26 atoms): 45 s (80 k-points) and 64 s (216 k-points) on 16 vCPUs (Intel Xeon).", "r²SCAN+rVV10 single point (26 atoms, 160 k-points): 2.1 min on 16 vCPUs (Intel Xeon).", "Together these used 62 vCPU-minutes."]}}